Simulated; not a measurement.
{"material": "amorphous SiO₂/largely crystalline HfO₂ with an oxide layer of 75% Lu and 25% Nb", "family": "dipole layers between amorphous silica and largely crystalline hafnia", "design": {"dopant": "Lu", "codopant": "Nb", "share": 25}, "added_cations_1e14_per_cm2": {"Lu": 5.44, "Nb": 1.81}, "method": "Learned potentials made this structure. NEP89 quenched the two films, and PET-MAD relaxed them, and then, with every mass set to 25 u, melted the middle of the stack at 5000 K, held it at 3200 K for 4.5 ps, cooled it to 1400 K in 9 ps and then to 100 K, and relaxed it. r²SCAN at 500 eV (PAW, Γ point, dipole correction) then relaxed it for up to 12 steps, towards 0.12 eV/Å. Atoms tagged 0 stayed where the potentials put them, and those tagged 2 moved as one body. The undoped stacks' and crystalline oxides' values were calculated beforehand in the DFT code, with the same PAW files. A threshold shift is the vacuum step of a blank, which is the same stack with a layer of HfO₂, less this stack's.", "check_against_measurements": "This method missed its check: for six elements, differences between mean shifts were 0.32 V off, where 0.25 was allowed and predicting no change gives 0.44. That supports a large change's direction, and not its size. The other quantities are unchecked. No measured shift was compared for Lu. No measured shift was compared for Nb.", "limits": "There is no silicon channel, gate metal or fixed charge, and the layer was put at the interface by hand. The potentials have no explicit long-range electrostatics. PET-MAD's energies favour large dipoles more than r²SCAN's do, so it probably exaggerates differences between layers. The slab's free faces can set its gap. The melt's height is fixed by an assumed volume for each oxide, which the added thickness mostly repeats.", "note": "This is one small glass. Its step scatters from glass to glass by 0.6 to 1.2 V, depending on the layer, so only the mean of many is a prediction. A state's shares are as the DFT code divides it among the atoms, and another division would give other shares.", "zero_of_the_shifts": "The blank only adds HfO₂ to HfO₂, which should shift nothing, yet its vacuum step lies 0.26 ± 0.05 V from that of the stack with no layer, for an unknown cause. So the zero of these shifts is unsure by about that much, and those from the blank were mostly more negative than the measured ones. This layer's mean shift is negative from the blank and positive from the stack with no layer, so the calculation doesn't show which way it moves a threshold.", "threshold_shift_of_all_cells_V": {"mean": -0.088, "standard_error": 0.078, "cells": 126, "mean_from_the_stack_with_no_layer": 0.186}, "r2SCAN": {"vacuum_step_hafnia_less_silica_eV": -1.525, "slab_gap_eV": 3.458, "highest_filled_state_shares": {"O": 0.86, "Si": 0.01, "Hf": 0.01, "Nb": 0.0, "Lu": 0.12}, "lowest_empty_state_shares": {"O": 0.33, "Si": 0.0, "Hf": 0.18, "Nb": 0.49, "Lu": 0.0}, "threshold_shift_V": 0.23, "largest_force_left_eV_per_angstrom": 0.106, "dopants": {"Lu": {"effective_coordination_number": 4.64, "oxygen_bond_angstrom": 2.176, "share_of_its_oxygens_on_Si": 0.5, "share_of_its_oxygens_on_Hf": 0.45}, "Nb": {"effective_coordination_number": 4.68, "oxygen_bond_angstrom": 1.925, "share_of_its_oxygens_on_Si": 0.09, "share_of_its_oxygens_on_Hf": 0.73}}, "Si_O_Si_bridges": 42, "oxygens_on_one_Si": 12, "O_O_bonds": 0}, "structure_from_the_learned_potentials": {"cell_angstrom": [10.5, 10.5, 29.0], "elements": "O O Si O O O O Si O O O Si O O O Si O Si Si O O O O O O O Si O Si Si O O O Si O O Si O Si O Si O O O O Si O O Si O Si O O O O Si O O Si O O Si Si O O Si Si O Si Si O O O O Hf O O O O O O O O O Hf Hf O Hf Hf O O Hf O Hf O O O Hf O Hf Hf O O O O O O Hf Hf O O O Hf Hf O O Hf O Hf O O Hf O O O Hf O O O O Hf Hf O Hf O O O Hf O O O O Hf Hf O O Nb O Lu Lu Lu Lu Lu Lu O O Nb O O O O O O O O O", "tags": "1000100110000110010010110010011010101111100110011111001110000100111100112212111222122212111221121121212122212211121212112222122111122211211121211111111111111111111111", "positions_angstrom": [[4.664, 6.552, 8.578], [10.329, 9.98, 5.291], [3.38, 1.358, 5.994], [6.757, 5.049, 8.188], [0.662, 9.436, 9.849], [6.169, 8.656, 5.49], [4.841, 9.188, 7.673], [1.474, 8.138, 10.377], [4.016, 3.598, 14.776], [3.032, 5.545, 5.065], [8.821, 7.913, 5.366], [7.364, 7.682, 6.034], [7.902, 3.769, 6.219], [1.777, 9.297, 14.633], [4.48, 9.483, 13.353], [0.332, 0.782, 6.109], [10.494, 8.426, 7.399], [3.968, 2.196, 9.046], [10.331, 9.633, 8.488], [9.469, 2.91, 8.215], [1.389, 4.545, 11.422], [4.723, 3.605, 8.815], [2.639, 8.003, 9.236], [7.492, 7.964, 10.234], [10.488, 4.592, 6.51], [1.016, 7.548, 5.1], [1.39, 3.423, 10.189], [3.54, 8.05, 5.728], [9.413, 3.357, 6.654], [4.199, 8.117, 8.851], [7.883, 2.544, 10.388], [0.295, 0.471, 7.712], [2.71, 2.552, 10.019], [10.304, 8.426, 5.769], [1.743, 8.311, 11.964], [1.853, 0.997, 5.673], [9.228, 3.144, 9.826], [0.122, 2.461, 10.404], [5.015, 0.414, 13.739], [6.068, 4.55, 12.922], [0.045, 5.614, 11.132], [9.912, 2.078, 5.787], [6.963, 6.157, 5.73], [5.604, 5.285, 10.621], [1.11, 4.47, 8.98], [3.625, 4.202, 5.832], [1.872, 6.428, 7.231], [7.799, 2.528, 13.899], [7.567, 8.852, 8.89], [4.831, 1.155, 9.969], [5.38, 5.123, 9.05], [8.844, 9.788, 8.9], [3.558, 1.579, 7.601], [3.666, 2.724, 5.142], [4.0, 0.858, 15.095], [5.596, 10.24, 10.212], [5.031, 1.64, 12.725], [4.324, 0.111, 5.527], [2.386, 6.914, 5.747], [5.187, 4.408, 6.199], [7.48, 7.823, 7.633], [7.224, 8.48, 11.788], [4.714, 9.126, 6.071], [2.556, 3.998, 7.055], [6.315, 5.17, 16.819], [5.473, 5.857, 12.156], [4.005, 2.372, 15.804], [10.17, 6.263, 12.555], [6.7, 4.818, 6.576], [1.29, 4.928, 7.467], [8.522, 8.706, 12.646], [6.564, 10.117, 8.944], [6.423, 5.756, 23.87], [1.173, 8.51, 22.11], [2.566, 3.297, 18.645], [1.165, 5.783, 21.918], [7.718, 0.358, 16.912], [2.842, 4.447, 20.325], [8.069, 5.397, 14.419], [4.677, 8.512, 22.098], [4.676, 0.537, 21.913], [6.423, 0.506, 23.866], [5.912, 1.872, 19.234], [2.921, 5.758, 23.864], [9.926, 9.63, 22.407], [8.171, 1.793, 23.503], [1.728, 10.148, 17.858], [8.172, 7.042, 23.5], [1.298, 0.46, 19.66], [1.434, 4.682, 17.685], [6.125, 9.785, 20.298], [4.673, 1.795, 23.496], [4.672, 3.261, 22.107], [3.076, 8.489, 18.314], [2.797, 7.1, 19.901], [9.923, 8.195, 23.935], [10.31, 7.285, 15.152], [9.969, 3.517, 17.5], [6.421, 8.198, 23.922], [4.358, 5.677, 19.816], [4.673, 7.047, 23.491], [9.921, 0.02, 14.712], [6.421, 2.947, 23.931], [8.41, 4.018, 18.836], [1.169, 3.258, 22.107], [9.92, 5.753, 23.87], [8.179, 8.507, 22.11], [8.179, 5.759, 19.789], [9.918, 4.377, 22.4], [9.92, 2.945, 23.928], [7.967, 3.061, 16.611], [0.44, 4.034, 14.02], [6.459, 3.476, 18.114], [2.919, 4.378, 22.4], [7.876, 7.174, 18.518], [2.926, 8.197, 23.921], [8.564, 1.319, 15.352], [9.926, 0.505, 23.879], [5.917, 10.459, 16.49], [6.016, 8.546, 16.123], [2.92, 2.946, 23.927], [2.926, 9.63, 22.396], [8.178, 0.531, 21.922], [4.674, 5.782, 21.914], [6.31, 4.852, 20.095], [1.171, 1.794, 23.499], [2.927, 0.506, 23.864], [2.942, 9.712, 20.242], [10.302, 2.007, 16.264], [4.944, 7.26, 18.647], [1.266, 6.461, 16.554], [6.423, 4.378, 22.401], [8.169, 3.254, 22.107], [1.17, 7.044, 23.499], [10.094, 5.839, 20.049], [4.522, 10.096, 18.056], [8.17, 5.781, 21.918], [0.818, 7.39, 20.171], [0.65, 2.322, 18.901], [6.442, 0.36, 14.585], [1.168, 0.535, 21.918], [5.478, 2.341, 16.542], [6.429, 9.63, 22.396], [6.357, 7.075, 17.306], [3.937, 6.063, 12.648], [9.983, 5.166, 16.369], [9.865, 5.51, 14.39], [2.056, 6.154, 14.662], [3.101, 7.998, 13.637], [6.73, 2.669, 12.103], [1.348, 0.417, 15.883], [2.525, 4.554, 13.527], [10.396, 8.763, 13.601], [6.612, 4.017, 14.974], [2.729, 2.26, 16.773], [0.998, 7.639, 18.208], [4.835, 0.464, 19.8], [4.702, 8.876, 10.194], [6.494, 10.001, 11.561], [3.068, 7.452, 16.679], [0.528, 6.818, 10.174], [9.387, 4.707, 10.434], [3.074, 1.628, 19.708], [0.007, 9.367, 20.211], [6.258, 7.267, 12.354], [4.436, 4.196, 18.371]]}, "structure_after_r2SCAN": {"cell_angstrom": [10.5, 10.5, 29.0], "elements": "O O Si O O O O Si O O O Si O O O Si O Si Si O O O O O O O Si O Si Si O O O Si O O Si O Si O Si O O O O Si O O Si O Si O O O O Si O O Si O O Si Si O O Si Si O Si Si O O O O Hf O O O O O O O O O Hf Hf O Hf Hf O O Hf O Hf O O O Hf O Hf Hf O O O O O O Hf Hf O O O Hf Hf O O Hf O Hf O O Hf O O O Hf O O O O Hf Hf O Hf O O O Hf O O O O Hf Hf O O Nb O Lu Lu Lu Lu Lu Lu O O Nb O O O O O O O O O", "tags": "1000100110000110010010110010011010101111100110011111001110000100111100112212111222122212111221121121212122212211121212112222122111122211211121211111111111111111111111", "positions_angstrom": [[4.658, 6.552, 8.524], [10.329, 9.98, 5.291], [3.38, 1.358, 5.994], [6.757, 5.049, 8.188], [0.688, 9.446, 9.838], [6.169, 8.656, 5.49], [4.841, 9.188, 7.673], [1.471, 8.131, 10.366], [3.989, 3.603, 14.779], [3.032, 5.545, 5.065], [8.821, 7.913, 5.366], [7.364, 7.682, 6.034], [7.902, 3.769, 6.219], [1.708, 9.28, 14.626], [4.393, 9.481, 13.353], [0.332, 0.782, 6.109], [10.494, 8.426, 7.399], [3.965, 2.2, 9.043], [10.331, 9.633, 8.488], [9.469, 2.91, 8.215], [1.377, 4.56, 11.401], [4.723, 3.605, 8.815], [2.642, 7.984, 9.235], [7.448, 7.951, 10.24], [10.488, 4.592, 6.51], [1.016, 7.548, 5.1], [1.381, 3.42, 10.179], [3.54, 8.05, 5.728], [9.413, 3.357, 6.654], [4.196, 8.11, 8.837], [7.88, 2.542, 10.382], [0.295, 0.471, 7.712], [2.707, 2.554, 10.02], [10.304, 8.426, 5.769], [1.732, 8.278, 11.958], [1.853, 0.997, 5.673], [9.224, 3.144, 9.822], [0.113, 2.461, 10.412], [4.903, 0.42, 13.735], [6.004, 4.521, 12.883], [0.035, 5.626, 11.109], [9.912, 2.078, 5.787], [6.963, 6.157, 5.73], [5.543, 5.32, 10.598], [1.108, 4.462, 8.973], [3.625, 4.202, 5.832], [1.872, 6.428, 7.231], [7.722, 2.492, 13.866], [7.562, 8.838, 8.899], [4.834, 1.158, 9.957], [5.366, 5.132, 9.026], [8.852, 9.755, 8.938], [3.558, 1.579, 7.601], [3.666, 2.724, 5.142], [3.875, 0.874, 15.073], [5.587, 10.236, 10.197], [4.916, 1.635, 12.712], [4.324, 0.111, 5.527], [2.386, 6.914, 5.747], [5.187, 4.408, 6.199], [7.48, 7.823, 7.633], [7.164, 8.463, 11.79], [4.714, 9.126, 6.071], [2.556, 3.998, 7.055], [6.233, 5.154, 16.774], [5.418, 5.846, 12.14], [3.948, 2.373, 15.804], [10.156, 6.28, 12.529], [6.7, 4.818, 6.576], [1.29, 4.928, 7.467], [8.455, 8.686, 12.657], [6.573, 10.117, 8.944], [6.37, 5.806, 23.853], [1.12, 8.56, 22.093], [2.502, 3.333, 18.633], [1.112, 5.833, 21.901], [7.675, 0.321, 16.884], [2.79, 4.484, 20.314], [8.028, 5.347, 14.363], [4.624, 8.562, 22.081], [4.623, 0.587, 21.896], [6.371, 0.556, 23.849], [5.843, 1.891, 19.222], [2.868, 5.808, 23.847], [9.873, 9.68, 22.39], [8.119, 1.843, 23.486], [1.687, 10.169, 17.836], [8.119, 7.092, 23.483], [1.243, 0.486, 19.625], [1.355, 4.713, 17.697], [6.07, 9.813, 20.287], [4.62, 1.845, 23.48], [4.619, 3.311, 22.09], [3.026, 8.497, 18.275], [2.748, 7.124, 19.882], [9.87, 8.245, 23.918], [10.248, 7.263, 15.129], [9.906, 3.507, 17.479], [6.368, 8.248, 23.905], [4.308, 5.699, 19.793], [4.62, 7.097, 23.474], [9.863, 0.022, 14.678], [6.368, 2.997, 23.914], [8.355, 4.044, 18.812], [1.116, 3.308, 22.09], [9.867, 5.803, 23.853], [8.126, 8.557, 22.093], [8.115, 5.774, 19.763], [9.866, 4.427, 22.383], [9.867, 2.995, 23.911], [7.902, 3.05, 16.594], [0.371, 3.992, 13.93], [6.407, 3.482, 18.086], [2.867, 4.428, 22.383], [7.782, 7.166, 18.483], [2.874, 8.247, 23.904], [8.509, 1.306, 15.337], [9.874, 0.555, 23.862], [5.876, 10.438, 16.472], [5.97, 8.528, 16.074], [2.868, 2.996, 23.91], [2.873, 9.68, 22.379], [8.126, 0.581, 21.905], [4.621, 5.832, 21.898], [6.253, 4.877, 20.092], [1.118, 1.844, 23.482], [2.875, 0.556, 23.847], [2.892, 9.741, 20.223], [10.239, 2.004, 16.243], [4.875, 7.259, 18.59], [1.178, 6.473, 16.529], [6.37, 4.429, 22.384], [8.117, 3.304, 22.09], [1.117, 7.094, 23.482], [10.026, 5.89, 20.045], [4.474, 10.105, 18.036], [8.118, 5.832, 21.901], [0.769, 7.426, 20.149], [0.588, 2.339, 18.892], [6.329, 0.367, 14.574], [1.116, 0.585, 21.901], [5.417, 2.314, 16.538], [6.377, 9.68, 22.379], [6.284, 7.056, 17.254], [3.884, 6.04, 12.644], [9.954, 5.118, 16.302], [9.821, 5.471, 14.341], [1.998, 6.082, 14.685], [3.049, 7.966, 13.684], [6.658, 2.615, 12.062], [1.293, 0.429, 15.845], [2.481, 4.521, 13.504], [10.348, 8.749, 13.57], [6.539, 3.994, 14.938], [2.669, 2.299, 16.773], [0.948, 7.653, 18.196], [4.767, 0.48, 19.778], [4.696, 8.874, 10.178], [6.458, 9.998, 11.564], [2.984, 7.508, 16.618], [0.514, 6.822, 10.143], [9.381, 4.712, 10.413], [3.019, 1.658, 19.687], [-0.049, 9.405, 20.193], [6.197, 7.254, 12.362], [4.374, 4.22, 18.357]]}, "run_times": ["melt and quench of 2 cells with the learned potential PET-MAD, 64 runs (166 atoms): 3,004 to 6,030 s each on 4 vCPUs (AMD EPYC).", "r²SCAN relaxation, 127 runs (166 atoms): 113 to 1,209 s each on 16 vCPUs (AMD EPYC, Intel Xeon).", "HSE06 single point, 4 runs (166 atoms): 428 to 587 s each on 16 vCPUs (AMD EPYC)."]}